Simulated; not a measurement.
{"formula": "Ag2Mo2O7", "space_group": "P-1", "property": "relaxed structure and ground state", "method": {"name": "r²SCAN0", "program": "dft", "in_general": "The crystal is relaxed with density functional theory in a plane-wave PAW code, using r²SCAN0, a hybrid of r²SCAN with a quarter of exact exchange, with spin. DFT starts from a learned potential's guess (PET-MAD or PET-OMat) where that lies near the starting structure, and from the starting structure too where the guess goes far. A few collinear magnetic orders are tried wherever a moment survives, and the relaxation keeps the starting symmetry unless such an order lowers it. All this is at 0 K, for perfectly ordered crystals, without zero-point energy, spin–orbit coupling, a Hubbard U or long-range dispersion forces. Here r²SCAN relaxes each crystal first and searches its magnetic orders. r²SCAN0 then relaxes it again on a coarser k-mesh, and its energy is corrected to the usual mesh by the change that r²SCAN shows between the two. In HSE06, where we tested it, that leaves an error of about 2 meV per atom in an insulator, and up to 20 in a metal. Where both functionals give a crystal no moments and a gap of over 0.15 eV, and r²SCAN shows that the coarser mesh displaces its structure, that is corrected in the same way.", "caveats": ["Here k is in the reciprocal axes of the conventional cell. r²SCAN0 is meant for wide gaps. In our tests, those that it put under 5 eV were 0.8 eV too wide on average."]}, "structure": {"cell": {"a": 6.031, "b": 7.559, "c": 7.682, "alpha": 111.08, "beta": 92.9, "gamma": 112.88}, "sites": [["Ag", "2i", 0.2204, 0.2235, 0.2352], ["Ag", "2i", 0.231, 0.7415, 0.5414], ["Mo", "2i", 0.2383, 0.7259, 0.0394], ["Mo", "2i", 0.3279, 0.3262, 0.7507], ["O", "2i", 0.075, 0.3815, 0.8959], ["O", "2i", 0.139, 0.7485, 0.8387], ["O", "2i", 0.1659, 0.0615, 0.6731], ["O", "2i", 0.2465, 0.3902, 0.5706], ["O", "2i", 0.3616, 0.6404, 0.2659], ["O", "2i", 0.3702, 0.9797, 0.2111], ["O", "2i", 0.4987, 0.3383, 0.0335]], "relaxed_in": "r²SCAN0", "starting_structure": "a measured one from the Crystallography Open Database", "before_relaxation": {"space_group": "P-1", "cell": {"a": 6.095, "b": 7.501, "c": 7.681, "alpha": 110.4, "beta": 93.3, "gamma": 113.5}, "sites": [["Ag", "2i", 0.2155, 0.2216, 0.2331], ["Ag", "2i", 0.2273, 0.7375, 0.5378], ["Mo", "2i", 0.2421, 0.7284, 0.0444], ["Mo", "2i", 0.3292, 0.3298, 0.7517], ["O", "2i", 0.0767, 0.3845, 0.8954], ["O", "2i", 0.1474, 0.7607, 0.8422], ["O", "2i", 0.1593, 0.0566, 0.6684], ["O", "2i", 0.2477, 0.4015, 0.5714], ["O", "2i", 0.3591, 0.6328, 0.2653], ["O", "2i", 0.3736, 0.9849, 0.2223], ["O", "2i", 0.4912, 0.3297, 0.03]]}}, "values": {"volume_Å3_per_atom": 13.34, "density_g_per_cm3": 5.88, "formation_energy_eV_per_atom": -1.548, "band_gap_eV": 4.37, "least_direct_gap_eV": 4.39, "magnetic_order": "none"}, "measured": ["Measured at an unlisted temperature: a = 6.095 Å, b = 7.501 Å, c = 7.681 Å, α = 110.40°, β = 93.30° and γ = 113.50° (Journal of the Chemical Society. Dalton Transactions, Inorganic Chemistry, page 1316, 1976; COD 4027813). The relaxed volume is 0.1% smaller. In the measured cell, the relaxed fractional coordinates put every atom within 0.08 Å of its measured place."], "notes_on_the_results": {"notes": ["Relaxed Ag₂Mo₂O₇: space group P-1, 22 atoms in the primitive cell, 13.34 Å³ per atom, 5.88 g/cm³", "Neighbours: Ag1 has 6 O (4 at 2.30 to 2.46 and 2 at 2.81 to 2.84 Å) [1 more O at 3.19 Å]. Ag2 has 6 O at 2.27 to 2.78 Å. Mo1 has 6 O (4 at 1.71 to 1.92 and 2 at 2.19 to 2.25 Å) [MoO₆ octahedron, uneven bonds, angles 72 to 106°]. Mo2 has 6 O at 1.70 to 2.31 Å [MoO₆ octahedron, uneven bonds, angles 71 to 107°]. O1 has 3 Mo (1 at 1.92, 1 at 2.02 and 1 at 2.19 Å). O2 and O6 have 1 Mo at 1.71 Å and 2 Ag at 2.30 to 2.56 Å. O3 has 1 Mo at 1.70 Å and 2 Ag at 2.46 and 2.81 Å. O4 has 1 Mo at 1.73 Å and 3 Ag (1 at 2.39, 1 at 2.63 and 1 at 2.78 Å). O5 has 2 Mo at 1.81 and 2.25 Å and 2 Ag at 2.27 and 2.84 Å. O7 has 3 Mo (1 at 1.89, 1 at 2.24 and 1 at 2.31 Å) and 1 Ag at 2.46 Å. The shortest Mo–Mo distance is 3.23 Å, Ag–Ag 3.34 Å and Ag–Mo 3.39 Å.", "DFT ends in this structure both from the starting structure and from a learned potential's guess. Those two relaxations were in r²SCAN, from whose result r²SCAN0 went on.", "Formation energy: −1.548 eV per atom, from fcc Ag (space group Fm-3m), bcc Mo (space group Im-3m) and O₂ molecules.", "Magnetism: no moments.", "r²SCAN had relaxed the crystal to 13.29 Å³ per atom.", "Band gap (r²SCAN0): 4.37 eV, indirect, from the zone-boundary point k = (0.5, 0, −0.5) to a point near k = (−0.4, 0.25, 0.47). The least direct gap is 4.39 eV, at the zone-boundary point k = (0.5, 0, −0.5). On this structure r²SCAN's gap is 2.29 eV, and its least direct gap is 2.31 eV. Here k is in the reciprocal axes of the conventional cell. r²SCAN0 is meant for wide gaps. In our tests, those that it put under 5 eV were 0.8 eV too wide on average."]}, "run_times": {"this_calculation": ["The learned potential PET-MAD, first guess at the structure, which DFT may not use (22 atoms): 15 s on 4 vCPUs (AMD EPYC).", "r²SCAN single point, 4 runs (22 atoms): from 13 s (3×3×3 k-mesh) to 27 s (150 k-points) on 4 vCPUs, summing to 76 s.", "r²SCAN single point (22 atoms, 150 k-points): 15 s on 16 vCPUs (Intel Xeon).", "r²SCAN relaxation, 2 runs (22 atoms): 8 s (24 k-points, 8 steps) and 38 s (36 k-points, 10 steps) on 16 vCPUs.", "r²SCAN0 relaxation (22 atoms, 3×3×3 k-mesh, 9 steps): 3.5 min on 16 vCPUs (Intel Xeon).", "r²SCAN single point with band energies, 3 runs (22 atoms, 36 k-points): from 5 s (bands at 30 k-points) to 13 s (bands at 155 k-points) on 16 vCPUs (AMD EPYC), summing to 26 s.", "r²SCAN0 single point with band energies (22 atoms, 36 k-points, bands at 2 k-points): 36 s on 16 vCPUs (AMD EPYC).", "Together these used 94 vCPU-minutes."]}}